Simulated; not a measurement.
{"formula": "YAu4GaAl2", "space_group": "R-3m", "property": "Bader charges", "method": {"name": "r²SCAN, with Bader's analysis of the density", "program": "our DFT code", "known_error": "In our tests on over 100 crystals, our DFT code's and VASP's mean charges of an element differed by 0.01 e in the median, and by about 0.3 e at most, in perchlorates, where our DFT code's match a calculation with all the electrons."}, "notes": ["Sites are numbered by element in the order of the structure's list, and are given only where an element's atoms differ by 0.05 e or more.", "A Bader charge is not an oxidation state: in a salt it's usually smaller, and in an alloy it also counts how the atoms share the space.", "Our own script averages the atoms' charges, and gives any maximum of the density on a bond between two like atoms of a non-metal or metalloid to those atoms.", "Electrons between the atoms, as in an electride, count as an atom's unless the density has a maximum there.", "The values leave out spin–orbit coupling."], "structure": {"cell": {"a": 4.286, "c": 28.399}, "sites": [["Y", "3a", 0, 0, 0], ["Au", "6c", 0, 0, 0.1244], ["Au", "6c", 0, 0, 0.3952], ["Ga", "3b", 0, 0, 0.5], ["Al", "6c", 0, 0, 0.2444]], "relaxed_in": "r²SCAN", "starting_structure": "a calculated one from the Alexandria database"}, "values": {"mean_charges_e": {"Y": 1.87, "Au": -1.5, "Ga": 0.53, "Al": 1.8}, "charges_of_unlike_sites_e": {"Au1": -1.18, "Au2": -1.82}, "mean_basin_volumes_Å3": {"Y": 15.5, "Au": 26.4, "Ga": 13.8, "Al": 7.8}}, "ground_state": {"method": "r²SCAN", "program": "our DFT code", "energy_above_hull_meV_per_atom": 105, "magnetic_order": "none"}, "run_times": {"this_property": ["Our DFT code, r²SCAN single point with Bader charges (8 atoms, 722 k-points): 13 s on 4 vCPUs (AMD EPYC)."]}}